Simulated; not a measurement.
{"formula": "MnPd14Ge", "space_group": "Amm2", "property": "orbital make-up of the electronic states", "method": {"name": "r²SCAN, with Löwdin's projections of the states", "program": "our DFT code", "known_error": "In our tests on 61 crystals, our DFT code and VASP agreed within 0.05 eV on a centre and 1 point on a share nine times in ten, but another choice of orbitals often changes a share by 10 to 60% of itself, and typically moves a centre by 0.1 eV, or by 0.3 for an early metal's d and 0.7 for a metal's p."}, "notes": ["Our DFT code projects the states on free atoms' orbitals, made orthogonal by Löwdin's method, and our own script averages over energy, so counts and shares are approximate.", "A shell's centre is the mean energy of the middle 80% of its filled states, over all its element's atoms, and its marks are the means around their 10% and 90% points. Its count includes its share of the bonds, so a formally empty shell has one too.", "Energies are from the Fermi level, and states are counted down to −12 eV, or −17 for Ge 4s and Ge 4p. A shell may have gaps between its marks, so its centre is a mean and needn't be a level. Weight in a distant band can pull a mark far out, and the centre too.", "Densities of states are of both spins, and are converged to about 5%, except beside narrow peaks and in dips. Those at the Fermi level are averaged over about 0.1 eV, so beside a steep edge they take in its tail.", "The rest of the states lies in shells that aren't named, such as most elements' outer s, or in no orbital, as between the atoms. Most metals' empty p shells aren't projected on, so their neighbours' counts and shares take in part of that weight.", "The remaining notes are on the crystal's structure and ground state.", "r²SCAN can give a metal moments that are too large, or that the real one lacks, and can choose the wrong order."], "values": {"filled_shells": {"Mn 3d": {"electrons_per_atom": 5.4, "centre_eV": -2.98, "lower_mark_eV": -4.8, "upper_mark_eV": -1.1}, "Pd 4d": {"electrons_per_atom": 9.3, "centre_eV": -2.54, "lower_mark_eV": -4.6, "upper_mark_eV": -0.5}, "Ge 4s": {"electrons_per_atom": 1.4, "centre_eV": -9.2, "lower_mark_eV": -10.3, "upper_mark_eV": -2.1}, "Ge 4p": {"electrons_per_atom": 2.7, "centre_eV": -4.41, "lower_mark_eV": -5.9, "upper_mark_eV": -1.3}}, "states_at_the_fermi_level_per_eV_per_atom": 1.23, "mean_states_per_eV_per_atom_in_ranges_from_the_fermi_level": {"−1.5 to 0 eV": 1.66, "−0.3 to 0 eV": 1.67, "0 to 0.3 eV": 0.68, "0 to 1.5 eV": 0.4}, "shares_at_the_fermi_level_percent": {"Pd 4d": 92, "Ge 4p": 1, "Mn 3d": 1, "Ge 4s": 1, "the rest": 6}, "states_at_the_fermi_level_per_eV_per_atom_of_its_element": {"Mn 3d": 0.19, "Pd 4d": 1.29, "Ge 4s": 0.11, "Ge 4p": 0.27}}, "structure": {"cell": {"a": 8.973, "b": 5.669, "c": 9.376}, "sites": [["Mn", "2a", 0, 0, 0], ["Pd", "2b", 0.5, 0, 0.1332], ["Pd", "2b", 0.5, 0, 0.6361], ["Pd", "4c", 0.2509, 0, 0.8169], ["Pd", "4c", 0.2525, 0, 0.3121], ["Pd", "4d", 0, 0.248, 0.2582], ["Pd", "4e", 0.5, 0.249, 0.3868], ["Pd", "8f", 0.2358, 0.2447, 0.5629], ["Ge", "2a", 0, 0, 0.4975]], "relaxed_in": "r²SCAN", "starting_structure": "a calculated one from the Alexandria database"}, "ground_state": {"method": "r²SCAN", "program": "our DFT code", "energy_above_hull_meV_per_atom": 55, "magnetic_order": "antiferromagnetic"}, "notes_on_the_results": {"notes": ["Within 1.5 eV of the Fermi level the density of states, per eV and atom and averaged over about 0.1 eV, is highest (1.82) at −0.50 eV. Within 1.5 eV of the Fermi level it is lowest (0.28) at +0.95 eV."]}, "run_times": {"this_property": ["Our DFT code, r²SCAN single point with density of states (32 atoms, 7×7×7 k-mesh, 12×12×12 k-mesh for the density of states, spin-polarised): 21 min on 16 vCPUs (AMD EPYC)."]}}